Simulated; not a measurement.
{"formula": "CaAu3Ga2", "space_group": "P6_3/mmc", "property": "relaxed structure and formation energy", "method": {"name": "r²SCAN", "program": "dft", "known_error": "On alloys and other crystals with few anions or none in our tests, it missed measured formation enthalpies by 0.05 eV per atom and volumes by 1.5% on average. Its competing phases and elements may have used any of our builds. Put on one zero, their energies agreed within 0.13 meV per atom in nine of ten, but about one magnetic run in fifty ended in another state."}, "notes": ["A learned potential took the relaxation's first steps, and DFT finished it. No distortion of lower symmetry was looked for, except any that an order of spins or orbitals brings, so the crystal may be unstable against one.", "The values with spin–orbit coupling rest on a further run, with no atom moved. All the others leave it out.", "The hull is built from a list of measured and predicted phases of these elements, in the same method. Most of those were relaxed by a learned potential and then loosely by DFT, which in a few left the potential's cell as it was.", "In our tests the cohesive energies of 22 transition metals missed by 0.4 eV per atom on average, and a compound carries its elements' errors in proportion.", "The states at the Fermi level are averaged over about 0.1 eV.", "A label such as Au1 counts that element's sites, in the structure's order.", "The formation energy is relative to fcc Ca, fcc Au and α-Ga.", "Our list of phases has no other structure of this formula, so none was compared."], "values": {"formation_energy_eV_per_atom": -0.494, "energy_above_hull_meV_per_atom": 52, "cohesive_energy_eV_per_atom": 3.5, "band_gap_eV": 0.0, "states_at_fermi_level_per_eV_per_atom": 0.28, "unenhanced_sommerfeld_coefficient_mJ_per_K2_per_mol_of_atoms": 0.67, "density_g_per_cm3": 11.0, "volume_Å3_per_atom": 19.39, "magnetic_order": "none", "formation_energy_with_spin_orbit_eV_per_atom": -0.504, "band_gap_with_spin_orbit_eV": 0.0, "states_at_fermi_level_with_spin_orbit_per_eV_per_atom": 0.29, "dimensions_of_bonding": 3, "is_polar": false, "nearest_neighbours_Å": {"Au–Ga": 2.59, "Ca–Au": 3.18}, "neighbours": {"Ca": "8 Au (6 at 3.18 and 2 at 3.33 Å) and 6 Ga at 3.26 Å", "Au1": "6 Ga at 2.92 Å, 6 Au at 2.99 Å and 2 Ca at 3.33 Å", "Au2": "4 Ga (3 at 2.59 and 1 at 2.84 Å), 3 Au at 2.99 Å and 3 Ca at 3.18 Å", "Ga": "7 Au (3 at 2.59, 1 at 2.84 and 3 at 2.92 Å) and 3 Ca at 3.26 Å"}, "shortest_distances_of_other_pairs_Å": {"Ga–Ga": 3.74}, "lowest_mixture_of_other_formulas": [{"formula": "CaAu3Ga", "space_group": "Pa-3", "share_of_atoms": 0.556, "formation_energy_eV_per_atom": -0.614, "structure_is_from": "the Materials Project"}, {"formula": "CaAu2Ga2", "space_group": "P4/nmm", "share_of_atoms": 0.278, "formation_energy_eV_per_atom": -0.605, "structure_is_by_analogy": true}, {"formula": "AuGa2", "space_group": "Fm-3m", "share_of_atoms": 0.167, "formation_energy_eV_per_atom": -0.225, "structure_is_from": "the Materials Project"}], "energy_above_that_mixture_meV_per_atom": 52}, "structure": {"cell": {"a": 4.488, "c": 13.338}, "sites": [["Ca", "2b", 0, 0, 0.25], ["Au", "2a", 0, 0, 0], ["Au", "4f", "1/3", "2/3", 0.1117], ["Ga", "4f", "1/3", "2/3", 0.6011]], "relaxed_in": "r²SCAN", "before_relaxation": {"source": "a calculated one from the Alexandria database", "space_group": "P6_3/mmc", "cell": {"a": 4.572, "c": 13.121}, "sites": [["Ca", "2b", 0, 0, 0.25], ["Au", "2a", 0, 0, 0], ["Au", "4f", "1/3", "2/3", 0.1279], ["Ga", "4f", "1/3", "2/3", 0.5885]]}}, "notes_on_the_results": {"notes": ["No lower state came from starting with parallel spins."]}, "run_times": {"relaxation_and_ground_state": ["The learned potential PET-MAD, first guess at the structure, which DFT may not use (12 atoms): 10 s on 4 vCPUs (AMD EPYC).", "r²SCAN single point, 5 runs (12 atoms): from 10 s (192 k-points, light settings) to 28 s (484 k-points) on 4 vCPUs (Intel Xeon), summing to 88 s.", "r²SCAN relaxation, 2 runs (12 atoms): 13 s (192 k-points, 10 steps) and 25 s (484 k-points, 6 steps) on 16 vCPUs (Intel Xeon).", "r²SCAN single point with band energies (12 atoms, 243 k-points, bands at 101 k-points): 26 s on 16 vCPUs (Intel Xeon).", "r²SCAN single point with density of states (12 atoms, 147 k-points, 1,176-point k-mesh for the density of states): 10 s on 16 vCPUs (Intel Xeon).", "r²SCAN+SOC single point with density of states (12 atoms, 147 k-points, 1,176-point k-mesh for the density of states): 36 s on 16 vCPUs (Intel Xeon).", "Together these used 36 vCPU-minutes."]}}